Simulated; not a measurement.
{"formula": "Y5SnS4", "space_group": "I4/m", "property": "electric field gradients and quadrupole couplings", "method": {"name": "r²SCAN", "program": "dft", "known_error": "In our tests on 74 crystals, 83 quadrupole couplings of various elements lay typically 10% from the measured ones, and within 25% four times in five, though small ones can be far off."}, "notes": ["The gradients are for atoms at rest. Vzz is the tensor's principal value of largest size. A coupling is the size of eQVzz/h, for the isotope's tabulated quadrupole moment Q (Stone, IAEA, INDC(NDS)-0833, 2021). A site's number counts its element's sites in the structure's order.", "Spin–orbit coupling is left out, which can move the gradients at and beside Sn. In our tests it moved some heavy elements' by next to nothing, and Bi's in Bi₂Se₃ by over half."], "caution": "Some of these results are doubtful; see the notes after them.", "structure": {"cell": {"a": 8.984, "c": 5.707}, "sites": [["Y", "2a", 0, 0, 0], ["Y", "8h", 0.1899, 0.396, 0], ["Sn", "2b", 0, 0, 0.5], ["S", "8h", 0.1033, 0.6985, 0]], "relaxed_in": "r²SCAN", "starting_structure": "a calculated one from the Alexandria database"}, "values": {"sites": {"Y1": {"Vzz_1e21_V_per_m2": -9.67, "asymmetry": 0.0}, "Y2": {"Vzz_1e21_V_per_m2": -5.23, "asymmetry": 0.32}, "Sn": {"Vzz_1e21_V_per_m2": 1.41, "asymmetry": 0.0}, "S": {"Vzz_1e21_V_per_m2": -0.93, "asymmetry": 0.0, "Vzz_axis": "at right angles to c", "isotope": "33S", "quadrupole_coupling_size_MHz": 1.56, "highest_NQR_line_MHz": 0.779}}}, "ground_state": {"method": "r²SCAN", "program": "dft", "energy_above_hull_meV_per_atom": 49, "magnetic_order": "none"}, "notes_on_the_results": {"notes": ["Among the atoms of S, Vzz lies along 2 different directions.", "By Löwdin's projections, S's p orbital along the axis of Vzz holds 1.59 electrons, and the two across it 1.58 each on average. These counts move charge from anions to cations, so they compare only between sites with like neighbours, and to about 0.03 electron. In our tests an imbalance of under 0.2 electron followed the gradient poorly.", "At Y1, Y2 and Sn, a coarser mesh of k-points may change the gradient by up to a quarter, or by 0.04 × 10²¹ V/m² where it is small."]}, "run_times": {"this_property": ["r²SCAN single point with electric field gradients, 2 runs (10 atoms): 14 s (864 k-points) and 21 s (2,048 k-points) on 16 vCPUs (Intel Xeon).", "r²SCAN single point (10 atoms, 384 k-points): 22 s on 4 vCPUs (Intel Xeon).", "Together these used 11 vCPU-minutes."]}}